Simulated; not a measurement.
{"formula": "Zr2Ir5AlB2", "space_group": "P4/mbm", "property": "relaxed structure and formation energy", "method": {"name": "r²SCAN", "program": "our DFT code", "known_error": "On alloys and other crystals with few anions or none in our tests, it missed measured formation enthalpies by 0.05 eV per atom and volumes by 1.5% on average. Its competing phases and elements may have used any of our builds. Put on one zero, their energies agreed within 0.13 meV per atom in nine of ten, but about one magnetic run in fifty ended in another state."}, "notes": ["A learned potential took the relaxation's first steps, and DFT finished it. No distortion of lower symmetry was looked for, except any that an order of spins or orbitals brings, so the crystal may be unstable against one.", "The values with spin–orbit coupling rest on a further run, with no atom moved. All the others leave it out. In our tests on six compounds, our DFT code and VASP differed by 0.01 eV per atom on average in the coupling's effect on the formation energy.", "The hull is built from a list of measured and predicted phases of these elements, in the same method. Most of those were relaxed by a learned potential and then loosely by DFT, which in a few left the potential's cell as it was.", "In our tests the cohesive energies of 22 transition metals missed by 0.4 eV per atom on average, and a compound carries its elements' errors in proportion.", "The states at the Fermi level are averaged over about 0.1 eV.", "A label such as Ir1 counts that element's sites, in the structure's order.", "Our list of phases has no other structure of this formula, so none was compared."], "values": {"formation_energy_eV_per_atom": -0.9, "energy_above_hull_meV_per_atom": 53, "cohesive_energy_eV_per_atom": 7.2, "band_gap_eV": 0.0, "states_at_fermi_level_per_eV_per_atom": 0.31, "unenhanced_sommerfeld_coefficient_mJ_per_K2_per_mol_of_atoms": 0.74, "density_g_per_cm3": 14.44, "volume_Å3_per_atom": 13.71, "magnetic_order": "none", "formation_energy_with_spin_orbit_eV_per_atom": -0.879, "band_gap_with_spin_orbit_eV": 0.0, "states_at_fermi_level_with_spin_orbit_per_eV_per_atom": 0.32, "dimensions_of_bonding": 3, "is_polar": false, "nearest_neighbours_Å": {"Ir–B": 2.24, "Zr–B": 2.62, "Ir–Al": 2.64}, "neighbours": {"Zr": "3 B (1 at 2.62 and 2 at 2.81 Å), 10 Ir (2 at 2.81, 4 at 2.86 and 4 at 2.96 Å) and 2 Zr at 3.22 Å", "Ir1": "4 B at 2.27 Å, 4 Ir at 2.70 Å and 4 Zr at 2.81 Å", "Ir2": "2 B at 2.24 Å (92° apart), 2 Al at 2.64 Å, 4 Ir (1 at 2.70, 1 at 2.79 and 2 at 2.97 Å) and 4 Zr (2 at 2.86 and 2 at 2.96 Å)", "Al": "8 Ir at 2.64 Å [cube]", "B": "6 Ir (4 at 2.24 and 2 at 2.27 Å) and 3 Zr (1 at 2.62 and 2 at 2.81 Å)"}, "shortest_distances_of_other_pairs_Å": {"Al–Al": 3.22, "Zr–Al": 3.4}, "lowest_mixture_of_other_formulas": [{"formula": "Zr2Ir6B", "space_group": "Fm-3m", "share_of_atoms": 0.6, "formation_energy_eV_per_atom": -0.887, "structure_is_from": "the Materials Project"}, {"formula": "IrAl", "space_group": "Pm-3m", "share_of_atoms": 0.2, "formation_energy_eV_per_atom": -1.037, "structure_is_from": "the Materials Project"}, {"formula": "ZrB2", "space_group": "P6/mmm", "share_of_atoms": 0.2, "formation_energy_eV_per_atom": -1.063, "structure_is_from": "the Materials Project"}], "energy_above_that_mixture_meV_per_atom": 53}, "structure": {"cell": {"a": 9.231, "c": 3.217}, "sites": [["Zr", "4g", 0.1766, 0.6766, 0], ["Ir", "2c", 0, 0.5, 0.5], ["Ir", "8j", 0.07, 0.2162, 0.5], ["Al", "2a", 0, 0, 0], ["B", "4g", 0.3775, 0.8775, 0]], "relaxed_in": "r²SCAN", "before_relaxation": {"source": "a calculated one from the Alexandria database", "space_group": "P4/mbm", "cell": {"a": 9.293, "c": 3.242}, "sites": [["Zr", "4g", 0.1764, 0.6764, 0], ["Ir", "2c", 0, 0.5, 0.5], ["Ir", "8j", 0.0697, 0.216, 0.5], ["Al", "2a", 0, 0, 0], ["B", "4g", 0.3773, 0.8773, 0]]}}, "notes_on_the_results": {"notes": ["The formation energy is relative to ω-Zr (lower in r²SCAN than its usual form), fcc Ir, fcc Al and α-rhombohedral B.", "No lower state came from starting with parallel or opposed spins."]}, "run_times": {"relaxation_and_ground_state": ["The learned potential PET-MAD, first guess at the structure, which DFT may not use (20 atoms): 10 s on 4 vCPUs (AMD EPYC).", "Our DFT code, r²SCAN single point, 6 runs (20 atoms): from 23 s (112 k-points, light settings) to 41 s (112 k-points, spin-polarised, light settings) on 4 vCPUs (Intel Xeon), summing to 3.1 min.", "Our DFT code, r²SCAN single point, 6 runs: from 8 s (20 atoms, 112 k-points, spin-polarised, light settings) to 52 s (40 atoms, 72 k-points, spin-polarised, light settings) on 16 vCPUs (Intel Xeon), summing to 2.5 min.", "Our DFT code, r²SCAN relaxation, 2 runs (20 atoms): 15 s (144 k-points, 5 steps) and 21 s (324 k-points, 4 steps) on 16 vCPUs (Intel Xeon).", "Our DFT code, r²SCAN single point with band energies (20 atoms, 162 k-points, bands at 108 k-points): 23 s on 16 vCPUs (Intel Xeon).", "Our DFT code, r²SCAN single point with density of states (20 atoms, 108 k-points, 864-point k-mesh for the density of states): 20 s on 16 vCPUs (Intel Xeon).", "Our DFT code, r²SCAN+SOC single point with density of states (20 atoms, 108 k-points, 864-point k-mesh for the density of states): 53 s on 16 vCPUs (Intel Xeon).", "Together these used 88 vCPU-minutes."]}}